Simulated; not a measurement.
{"formula": "NiBi2", "space_group": "Pnma", "property": "orbital make-up of the electronic states", "method": {"name": "r²SCAN+rVV10, with Löwdin's projections of the states", "program": "our DFT code", "known_error": "In our tests on 61 crystals, our DFT code and VASP agreed within 0.05 eV on a centre and 1 point on a share nine times in ten, but another choice of orbitals often changes a share by 10 to 60% of itself, and typically moves a centre by 0.1 eV, or by 0.3 for an early metal's d and 0.7 for a metal's p."}, "notes": ["Our DFT code projects the states on free atoms' orbitals, made orthogonal by Löwdin's method, and our own script averages over energy, so counts and shares are approximate.", "A shell's centre is the mean energy of the middle 80% of its filled states, over all its element's atoms, and its marks are the means around their 10% and 90% points. Its count includes its share of the bonds, so a formally empty shell has one too.", "Energies are from the Fermi level, and states are counted down to −12 eV, or −17 for Bi 6s and Bi 6p. A shell may have gaps between its marks, so its centre is a mean and needn't be a level. Weight in a distant band can pull a mark far out, and the centre too.", "Densities of states are of both spins, and are converged to about 5%, except beside narrow peaks and in dips. Those at the Fermi level are averaged over about 0.1 eV, so beside a steep edge they take in its tail.", "The rest of the states lies in shells that aren't named, such as most elements' outer s, or in no orbital, as between the atoms. Most metals' empty p shells aren't projected on, so their neighbours' counts and shares take in part of that weight.", "These states are calculated without spin–orbit coupling, which would split Bi 6p."], "caution": "The crystal's structure or ground state is in some doubt; see the notes after the results.", "structure": {"cell": {"a": 5.544, "b": 4.031, "c": 12.54}, "sites": [["Ni", "4c", 0.1448, 0.25, 0.0211], ["Bi", "4c", 0.138, 0.25, 0.4115], ["Bi", "4c", 0.3801, 0.25, 0.6637]], "relaxed_in": "r²SCAN+rVV10", "starting_structure": "a calculated one from the Open Quantum Materials Database"}, "values": {"filled_shells": {"Ni 3d": {"electrons_per_atom": 8.9, "centre_eV": -1.96, "lower_mark_eV": -3.3, "upper_mark_eV": -1.0}, "Bi 6s": {"electrons_per_atom": 1.9, "centre_eV": -10.99, "lower_mark_eV": -12.9, "upper_mark_eV": -5.6}, "Bi 6p": {"electrons_per_atom": 3.2, "centre_eV": -3.24, "lower_mark_eV": -7.0, "upper_mark_eV": -0.8}}, "states_at_the_fermi_level_per_eV_per_atom": 0.44, "mean_states_per_eV_per_atom_in_ranges_from_the_fermi_level": {"−1.5 to 0 eV": 0.87, "−0.3 to 0 eV": 0.49, "0 to 0.3 eV": 0.43, "0 to 1.5 eV": 0.48}, "shares_at_the_fermi_level_percent": {"Bi 6p": 56, "Ni 3d": 33, "Bi 6s": 5, "the rest": 6}, "states_at_the_fermi_level_per_eV_per_atom_of_its_element": {"Ni 3d": 0.44, "Bi 6s": 0.033, "Bi 6p": 0.37}}, "ground_state": {"method": "r²SCAN+rVV10", "program": "our DFT code", "energy_above_hull_meV_per_atom": 13, "magnetic_order": "none"}, "notes_on_the_results": {"notes": ["Within 1.5 eV of the Fermi level the density of states, per eV and atom and averaged over about 0.1 eV, is highest (2.19) at the lower end of that range. Within 1.5 eV of the Fermi level it is lowest (0.41) at the upper end of that range.", "The remaining notes are on the crystal's structure and ground state.", "The crystal lies 13 meV per atom above another structure of this formula, one built by analogy with a form of NiSb₂, in space group Pnnm.", "Another structure of this formula, a measured one (COD 4003075) in space group C2/m, lies 9 meV per atom below the crystal."]}, "run_times": {"this_property": ["Our DFT code, r²SCAN+rVV10 single point with density of states (12 atoms, 189 k-points, 1,152-point k-mesh for the density of states): 1.9 min on 16 vCPUs (Intel Xeon)."]}}